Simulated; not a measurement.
{"formula": "Zr2Co2In", "space_group": "P4/mbm", "property": "Raman spectrum", "method": {"name": "harmonic modes at Γ, from force constants by displacements in r²SCAN", "program": "The DFT code, with our own scripts for the modes and their symmetries", "known_error": "In our tests on 8 metals, half of 23 measured Raman lines were met within 2.1%, but three were 13 to 15% off."}, "notes": ["The lines' areas aren't calculated.", "Scattering by magnons is left out.", "The k-points can move a metal's low modes far: in our tests a denser mesh raised one by half in one metal, and made a large imaginary one real in another.", "The remaining notes are on the crystal's structure and ground state.", "r²SCAN puts the magnetic metals Cr, Fe and Co too low in energy beside many of their compounds, so one that has been made can seem unstable, most of all where that element is among its competing phases.", "r²SCAN can give a metal moments that are too large, or that the real one lacks, and can choose the wrong order."], "caution": "Some of these results are doubtful; see the notes after them.", "values": {"lines_allowed_by_symmetry": 8, "strongest_line_cm-1": null, "strongest_line_percent_of_area": null, "strongest_line_efficiency_1e-9_per_cm_per_sr": null, "total_efficiency_1e-9_per_cm_per_sr": null, "lines": [{"frequency_cm-1": 117, "symmetry": "A1g", "kinetic_energy_and_motion": "Zr 90%"}, {"frequency_cm-1": 129, "symmetry": "B1g", "kinetic_energy_and_motion": "Zr 78%, Co 22%"}, {"frequency_cm-1": 132, "symmetry": "Eg", "kinetic_energy_and_motion": "Zr 64%, Co 36%"}, {"frequency_cm-1": 178, "symmetry": "B2g", "kinetic_energy_and_motion": "Zr 100%"}, {"frequency_cm-1": 179, "symmetry": "B1g", "kinetic_energy_and_motion": "Co 78%, Zr 22%"}, {"frequency_cm-1": 184, "symmetry": "Eg", "kinetic_energy_and_motion": "Co 64%, Zr 36%"}, {"frequency_cm-1": 255, "symmetry": "A1g", "kinetic_energy_and_motion": "Co 90%"}, {"frequency_cm-1": 262, "symmetry": "B2g", "kinetic_energy_and_motion": "Co 100%"}], "optical_modes_by_where_symmetry_allows_them": {"Raman": "2A1g + 2B1g + 2B2g + 2Eg", "infrared": "2A2u + 5Eu", "neither Raman nor infrared": "A1u + 2A2g + 2B1u"}}, "structure": {"cell": {"a": 7.23, "c": 3.336}, "sites": [["Zr", "4g", 0.1738, 0.6738, 0], ["Co", "4h", 0.3826, 0.8826, 0.5], ["In", "2b", 0, 0, 0.5]], "relaxed_in": "r²SCAN", "starting_structure": "a calculated one from the Materials Project"}, "ground_state": {"method": "r²SCAN", "program": "dft", "energy_above_hull_meV_per_atom": 1, "magnetic_order": "antiferromagnetic"}, "notes_on_the_results": {"notes": ["In r²SCAN the crystal has no gap, so any laser would be in resonance.", "A separate calculation of its harmonic spectrum, by frozen waves, found no imaginary mode at its own wavevectors."]}, "run_times": {"this_property": ["r²SCAN finite-difference Γ-point phonons with their ground state (10 atoms, 500 k-points, spin-polarised): 14 min on 16 vCPUs (AMD EPYC)."]}}